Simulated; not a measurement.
{"formula": "MgP2", "space_group": "P4_32_12", "property": "point defect", "of": {"defect": "O on P's site", "site": ["P", "8b", 0.196, 0.7199, 0.436]}, "method": {"name": "DD-RSH-CAM supercell at one k-point, with the atoms held where r²SCAN left them after a search in PBEsol, and corrected for its size", "program": "VASP 6.6.1, with our DFT code for the band gap and the permittivities, and pydefect 0.10.1 for the correction", "known_error": "Seventeen donors' levels were 0.19 eV from measured ones on average, but the six deeper than 0.1 eV were 0.4 off and the worst 1.7."}, "notes": ["Only the nearest neighbours are listed, so longer bonds may be left out.", "The remaining notes are on the crystal's structure and ground state.", "The gap in r²SCAN is typically 20 to 30% too narrow, by our tests."], "caution": "Some of these results are doubtful; see the notes after them.", "structure": {"cell": {"a": 5.31, "c": 19.639}, "sites": [["Mg", "8b", 0.1256, 0.3535, 0.1991], ["P", "8b", 0.0191, 0.0225, 0.6272], ["P", "8b", 0.196, 0.7199, 0.436]], "relaxed_in": "r²SCAN", "starting_structure": "a guess, made by putting other elements into another crystal's structure, and relaxing or resizing it with learned potentials"}, "values": {"host_band_gap_eV": 2.41, "stable_charges": [1, 0, -1], "transition_levels": [{"charges": "+1/0", "above_valence_band_eV": 1.36, "below_conduction_band_eV": 1.06}, {"charges": "0/-1", "above_valence_band_eV": 1.55, "below_conduction_band_eV": 0.87}]}, "ground_state": {"method": "r²SCAN", "program": "our DFT code", "energy_above_hull_meV_per_atom": 60, "magnetic_order": "none"}, "notes_on_the_results": {"notes": ["Charges from +1 to −1 were calculated, in a supercell of 96 atoms whose images lie 10.6 Å apart. There, at one mean-value k-point, away from Γ, VASP relaxed 13 defect structures with PBEsol, and then, with r²SCAN, the best at each charge that the defect held. A relaxation stops, often at its first step in the second functional, once it is predicted to gain under 4 meV more in the first or 8 meV in the second, and that gain is counted. One that runs out of steps may have up to 50 meV left. The size correction (after Kumagai and Oba) uses a static permittivity of 8.1 to 8.8 by axis. Of two sites it is on the one that is lowest at a charge of +1, by 0.08 eV in PBEsol. Its other charges were started only there, and on another site its levels may differ.", "VASP then ran DD-RSH-CAM on three of the defect's structures and on the perfect cell, with the atoms held. Those are the states that were stable in r²SCAN or might become so, and the hybrid hasn't tested any other charge. The valence-band top is the perfect cell's highest level, moved by r²SCAN's step from its k-point to the true top, and the gap of 2.4 eV is DD-RSH-CAM's by our DFT code. DD-RSH-CAM's share of exact exchange falls from 100% at short range to 14% at long range, which is the inverse of the crystal's electronic permittivity, and is half way between at 0.4 Å.", "As the Fermi level rises through the gap, the defect's charge goes from +1 to 0, then −1. (+1/0) lies 1.36 eV above the valence-band top and 1.06 eV below the conduction-band bottom. (0/−1) lies 1.55 eV above the valence-band top and 0.87 eV below the conduction-band bottom.", "Counting from the valence-band top, the study from r²SCAN's energies, in HSE06's gap of 2.2 eV, has (+1/0) at 1.05 eV; (0/−1) at 1.35 eV. That puts (+1/0) 1.11 eV and (0/−1) 0.80 eV below HSE06's conduction-band bottom.", "At a charge of +1, it has 1 P at 1.64 Å and 2 Mg at 2.06 Å, where P had 2 P at 2.17 to 2.22 Å and 2 Mg at 2.55 to 2.60 Å (of which 1 P is now 3.04 Å away), and lies 0.9 Å off the site, and one P atom has moved 1.2 Å towards the defect's site. At a charge of 0, with one unpaired electron and 60% of the atoms' spin on one P, it has 1 P at 1.67 Å and 2 Mg at 2.03 Å, where P had 2 P at 2.17 to 2.22 Å and 2 Mg at 2.55 to 2.60 Å (of which 1 P is now 3.28 Å away), and lies 0.8 Å off the site. At a charge of −1, it has 1 P at 1.67 Å and 2 Mg at 2.00 to 2.04 Å, where P had 2 P at 2.17 to 2.22 Å and 2 Mg at 2.55 to 2.60 Å (of which 1 P is now 3.03 Å away), and lies 1.1 Å off the site.", "At a charge of +1, DD-RSH-CAM leaves a force of 1.2 eV/Å, net of any in the perfect cell, on an atom, so that state might gain up to some tenths of an eV by relaxing.", "The charge 0 is stable by only 0.09 eV, which is within this method's error, so it may not be stable at all."]}, "run_times": {"this_property": ["Our DFT code, r²SCAN DFPT permittivity and Born charges with their ground state (24 atoms, 32 k-points, further k-points of its own for the field's response): 59 s on 16 vCPUs (AMD EPYC).", "Our DFT code, RPA@r²SCAN dielectric matrix at one q-point with its ground state (24 atoms, 2 k-points, 2,310 empty bands, 100 eV screening cutoff): 1.8 min on 16 vCPUs (AMD EPYC).", "Our DFT code, DD-RSH-CAM single point (24 atoms, 18 k-points): 1.9 min on 16 vCPUs (AMD EPYC).", "Our DFT code, DD-RSH-CAM's screened stand-in single point with band energies (24 atoms, 18 k-points, bands at 3 k-points): 2.9 min on 16 vCPUs (AMD EPYC).", "Our DFT code, r²SCAN single point (24 atoms, 18 k-points): 14 s on 4 vCPUs (AMD EPYC).", "Our DFT code, HSE06 single point with band energies (24 atoms, 18 k-points, bands at 3 k-points): 2.5 min on 16 vCPUs (Intel Xeon).", "Our DFT code, r²SCAN single point with band energies (24 atoms, 36 k-points, bands at 4 k-points): 16 s on 4 vCPUs (AMD EPYC).", "Our DFT code, r²SCAN DFPT Γ-point phonons, permittivity and Born charges with their ground state (24 atoms, 32 k-points, further k-points of its own for the field's response): 2.0 min on 16 vCPUs (AMD EPYC).", "pydefect, finite-size charge corrections, 14 runs: 2 to 3 s each on 4 vCPUs (AMD EPYC), summing to 40 s.", "Its runs, timed or not, include those on the perfect crystal, and the semilocal search for the defect's structures."]}}